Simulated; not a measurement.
{"formula": "Li8SbS6", "space_group": "R-3", "property": "refractive index and optical absorption", "method": {"name": "r²SCAN by independent particles, moved to HSE06's gap, without excitons, local fields, phonons or spin–orbit coupling", "program": "dft", "known_error": "We have no test on magnets, and in our tests on 54 other crystals with direct gaps over 1.2 eV, it missed the refractive index measured below the gap by 3% on average."}, "notes": ["The onsets share the error of HSE06's gap. We have no test on such magnets, and in our tests on 44 magnetic insulators of 3d metals HSE06 missed the measured gap by 0.7 eV on average.", "The remaining notes are on the crystal's structure and ground state.", "r²SCAN can choose the wrong magnetic order, or give one to a crystal that really has none."], "caution": "Some of these results are doubtful; see the notes after them.", "structure": {"cell": {"a": 6.824, "c": 18.86}, "sites": [["Li", "6c", 0, 0, 0.3412], ["Li", "18f", 0.007, 0.318, 0.2121], ["Sb", "3a", 0, 0, 0], ["S", "18f", 0.0098, 0.3549, 0.7471]], "relaxed_in": "r²SCAN", "starting_structure": "a calculated one from the Materials Project"}, "values": {"refractive_index_at_long_wavelengths": 2.57, "electronic_permittivity": 6.59, "refractive_index_at_589_nm": 2.54, "refractive_index_at_589_nm_by_polarisation": {"across c": 2.55, "along c": 2.51}, "birefringence_at_long_wavelengths": 0.081, "birefringence_at_589_nm": 0.082, "abbe_number": null, "onset_of_direct_absorption_at_1_per_μm_eV": 0.72, "onset_above_band_gap_eV": 0.17, "onset_of_direct_absorption_at_10_per_μm_eV": 0.73, "direct_absorption_at_589_nm_per_μm": 11, "efficiency_of_an_ideal_solar_cell_0.5_μm_thick_by_direct_absorption_percent": 8.8}, "ground_state": {"method": "r²SCAN", "program": "dft", "energy_above_hull_meV_per_atom": 67, "magnetic_order": "antiferromagnetic", "kind_of_order_is_decided_in_this_method": false}, "notes_on_the_results": {"notes": ["Every transition is moved up by 0.39 eV, which makes the least direct gap 0.72 eV, as in HSE06. The band gap in HSE06 is 0.55 eV, and without phonons nothing is absorbed between the two.", "The transition across r²SCAN's least direct gap is forbidden or nearly so: its Kane energy 2|p|²/m is under 0.01 eV. The first transition at that point whose mean Kane energy is 1 eV or more lies 2.83 eV higher. But absorption is strong just above that gap, so the transition across the least direct gap doesn't describe the edge.", "Up to 8 eV, the mean ε₂, smoothed by 0.1 eV, has peaks of 2.2 at 2.1 eV, 4.1 at 3.9 eV and 8.9 at 5.1 eV.", "Light of 589 nm lies above the direct gap, so the index there is the real part of a complex one, which we haven't tested and which can change fast with the wavelength. The mean index doesn't rise from 656 nm to 486, where it is 2.59 and 2.36, so it has no Abbe number.", "Sunlight (AM1.5G) offers 65.0 mA/cm² above the band gap of 0.55 eV, of which a film 500 nm thick on a mirror, with no reflection at its front, absorbs 35.6 by direct transitions. With only the radiative loss of a perfect absorber with that gap, a film's efficiency would be 8.8%. That is as uncertain as the absorption near the edge.", "The shift exceeds the gap that it corrects, so the strength of the absorption near the edge is uncertain. Where that absorption is strong, the index is uncertain too, even at long wavelengths. In a magnet one shift for all transitions is crude, and those within an ion's own shell, which colour many such crystals, are missing. If p, d or f levels of Sb form a band edge, spin–orbit coupling mixes them, which can brighten a weak or forbidden transition, though not one that parity forbids.", "The order of its spins splits polarisations that the given structure makes alike, so the spread of the onsets is unsure, and the birefringence may owe something to that order.", "The remaining notes are on the crystal's structure and ground state.", "Learned potentials relaxed some other structures of this formula and put them higher, and DFT didn't calculate them, so one may still be lower.", "The magnetic order is undecided, since the lowest states are too close to rank with confidence.", "In r²SCAN, a gap as narrow as this crystal's is often half the real one, or less."]}, "run_times": {"this_property": ["HSE06 single point with band energies, 2 runs (30 atoms, 18 k-points, spin-polarised): 67 s (bands at 7 k-points) and 79 s (bands at 9 k-points) on 32 vCPUs (Intel Xeon).", "r²SCAN single point with independent-particle optics (30 atoms, 256 k-points, 177 bands, k·p interpolation between the k-points, spin-polarised): 3.3 min on 16 vCPUs (Intel Xeon).", "r²SCAN single point with independent-particle optics (30 atoms, 256 k-points, 1 k-point for the optics, 36 empty bands, spin-polarised): 4.3 min on 16 vCPUs (Intel Xeon).", "Together these used 3.3 vCPU-hours."]}}